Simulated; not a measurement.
{"property": "cleavage", "host": "Cd", "host_structure": "hcp", "plane": "(1 0 -1 0)", "series": ["The cleavage of hcp Cd", "The cleavage of hcp crystals on (1 0 -1 0)"], "definition": "The work of separation is the energy to part the crystal at a cut, per unit area, and so is the sum of the two new faces' energies. The rigid one moves the two sides apart with no atom relaxed, and the traction is its slope with the opening. The cut is the one with the lowest relaxed work that was found in the plane's own cell, and the lowest work also counts any wider cell that was searched. Griffith's toughness is the stress intensity at which a sharp mode-I crack on this plane releases the lowest work, by anisotropic elasticity in plane strain. It is given as a range over the directions of the crack's front. It leaves out lattice trapping and plastic flow, so a ductile metal's real toughness is far higher. The z axis is the plane's normal, so a slab's upper face is (1 0 -1 0).", "method": "r²SCAN in VASP 6.6.1 (a patched build), on 12 atoms that are 15.4 Å thick, in a cell of 2.96 × 5.80 Å, with about 12.5 Å of vacuum once they're apart. The learned potential PET-MAD ranked 4 cuts of the plane's own cell, and searched the lowest for other forms, in 72 relaxations from shakes and bursts of heat. It searched 3 doubled cells and the 2×2 one likewise, for reconstructions and stepped cuts, in 519 more. r²SCAN then relaxed the starts that are listed, and every value and structure here is DFT's. No atom was added or removed, and a reconstruction of a longer period would be missed. Proposed forms in which a layer peels off, or a whole dense plane of a clean face slides onto other sites, were left out, since in a metastable crystal they begin another phase. The slab's middle, with 4 of its atoms, was held as in the crystal. The rest was relaxed on 128 k-points, and the energy is on 338 k-points, with Methfessel–Paxton smearing of 0.4 eV and, where its faces differ, a dipole correction. A relaxation had that only if the slab has a gap and its two vacuum levels differ by over 1 eV. The closed cell has the same points in the plane, and its cut was opened by lengthening its third vector, with fewer points along that as it opens, which can move the curve's tail by up to 3% of the work. All values are from plane waves to 600 eV and the PAW dataset Cd_GW. Stresses were corrected for the basis's Pulay stress. The clean cells were run without spin. PBEsol, RPBE and r²SCAN+rVV10 repeated the key energies, and the traction at r²SCAN's peak, as single points on its structures, strained to their own lattices, but for r²SCAN+rVV10, which is on r²SCAN's. The other functionals had the starting moments of r²SCAN's magnetic states, and tried no others. Bader's charges are from critic2. Neighbours are listed out to 3.61 Å, or to 1.22 times the nearest one's distance if that is more, and gaps are those on the k-mesh. There is no spin–orbit coupling, zero-point motion or temperature.", "known_errors": "The main method missed its check against published measurements, most of them taken from abstracts or at second hand: Griffith's toughness was off by 64% (1.3 MPa√m) at the median of 12 measured planes of metallic crystals, and too low in 9, as plastic flow adds to the real one, and the order was right in 60% of the pairs whose measurements differ by over 30%. The plane of lowest toughness was one that is seen to cleave most readily in 36 of 47 crystals. In a sample of planes, a finer k-mesh or a thicker slab moved the work by under 1%, but by 3% where a face reconstructs deeply. Single points in a second code, our DFT code, on the same structures gave most works within 2%, and all within about 4%. With dispersion a slab still attracts its images: twice the vacuum raised such functionals' works by up to 0.013 J/m², which is 3% of a layered crystal's. A harder search of the wider cells was then added wherever a wider form competes, except in metallic elements, but such a plane may have a still lower one. The traction is that of the cut of the lowest rigid work, and on the learned potential another cut's peak is over 10% lower in 4% of planes.", "doubts": ["Some of these results are doubtful; see the notes after them."], "rigid_work_of_separation_J_per_m2": {"r2SCAN": 1.374, "PBEsol": 1.367, "RPBE": 0.702, "r2SCAN+rVV10": 1.757}, "relaxed_work_of_separation_J_per_m2": {"r2SCAN": 1.205, "PBEsol": 1.193, "RPBE": 0.566, "r2SCAN+rVV10": 1.63}, "relaxed_work_of_separation_in_a_wider_cell_J_per_m2": {"r2SCAN": 1.147, "PBEsol": 1.293, "RPBE": 0.602, "r2SCAN+rVV10": 1.55}, "agreement_on_the_lowest_work": "The methods span 0.984 J/m², or 88% of their mean size.", "peak_traction_GPa": {"r2SCAN": 9.52, "PBEsol": 9.16, "RPBE": 5.21, "r2SCAN+rVV10": 10.6}, "agreement_on_the_traction": "The methods span 5.39 GPa, or 63% of their mean size.", "opening_at_the_peak_r2SCAN_ang": 0.51, "Griffith_toughness_r2SCAN_MPa_sqrt_m": [0.288, 0.36], "stiffness_along_the_normal_r2SCAN_GPa": 128, "cut": {"bonds_broken_in_the_cell": "4 Cd–Cd of 2.96 Å, 2 Cd–Cd of 3.37 Å", "outermost_atoms": "1 Cd on both faces", "gap_between_its_atomic_planes_ang": 1.71, "bonds_broken_per_nm2": 34.9, "rigid_work_per_broken_bond_r2SCAN_eV": 0.25}, "perfect_crystal_r2SCAN": {"space_group": "P6_3/mmc (194)", "conventional_cell_to_which_the_indices_refer": {"a_ang": 2.96, "c_ang": 5.804, "gamma": 120.0}, "atoms": [{"element": "Cd", "neighbours_ang": "6 Cd at 2.960, 6 Cd at 3.368", "bader_charge_e": 0.0}]}, "rigid_opening_r2SCAN": {"columns": ["opening_ang", "energy_J_per_m2", "traction_GPa"], "rows": ["0 | 0.0 | 0.01", "0.15 | 0.045 | 5.47", "0.3 | 0.152 | 8.34", "0.45 | 0.288 | 9.43", "0.51 | 0.345 | 9.52", "0.6 | 0.431 | 9.37", "0.8 | 0.609 | 8.3", "1.05 | 0.793 | 6.52", "1.4 | 0.981 | 4.43", "1.9 | 1.15 | 2.56", "2.6 | 1.275 | 1.23", "3.6 | 1.347 | 0.38", "apart | 1.374 | –"]}, "starts_on_the_coarser_mesh_r2SCAN": [{"start": "the rigid cut", "work_J_per_m2": 1.21, "ended": "as the one given"}, {"start": "the rigid cut", "cut": {"bonds_broken_in_the_cell": "4 Cd–Cd of 2.96 Å, 4 Cd–Cd of 3.37 Å", "outermost_atoms": "1 Cd on both faces", "gap_between_its_atomic_planes_ang": 0.85}, "work_J_per_m2": 1.66}, {"start": "the potential's lowest", "work_J_per_m2": 1.2}, {"start": "a shake of the best", "work_J_per_m2": 1.21}, {"start": "the potential's lowest", "cells": 2, "cut": "another, which is stepped", "work_J_per_m2": 1.15, "ended": "as the one given"}, {"start": "the potential's lowest", "cells": 2, "work_J_per_m2": 1.15}], "relaxed_slab_r2SCAN": {"work_function_eV": 4.07, "outermost_atoms_of_either_face": [{"element": "Cd", "depth_ang": 0.0, "moved_outwards_ang": 0.01, "moved_sideways_ang": 0.0, "neighbours_ang": "2 Cd at 2.960, 2 Cd at 3.003, 4 Cd at 3.282", "bader_charge_e": 0.02}, {"element": "Cd", "depth_ang": 0.4, "moved_outwards_ang": 0.46, "moved_sideways_ang": 0.0, "neighbours_ang": "2 Cd at 2.960, 2 Cd at 3.181, 4 Cd at 3.282", "bader_charge_e": 0.01}], "structure": {"cell_ang": [[2.96, 0.0, 0.0], [0.0, 5.804, 0.0], [0.0, 0.0, 26.2]], "atoms_ang": ["Cd 0.000 -1.451 6.243", "Cd 1.480 -4.353 6.646", "Cd 1.480 -1.451 8.856", "Cd 2.960 -4.353 9.462", "Cd 2.960 -1.451 11.376", "Cd 4.439 -4.353 12.231", "Cd 4.439 -1.451 13.939", "Cd 5.919 -4.353 14.794", "Cd 5.919 -1.451 16.708", "Cd 7.399 -4.353 17.314", "Cd 7.399 -1.451 19.524", "Cd 8.879 -4.353 19.927"]}}, "slab_in_the_wider_cell_r2SCAN": {"cell": "2.96 × 11.61 Å", "sort": "a reconstruction of the same cut, though it was reached from a stepped one", "work_function_eV": 3.93, "outermost_atoms_of_either_face": [{"element": "Cd", "depth_ang": 0.0, "neighbours_ang": "6 Cd at 2.959, 2 Cd at 3.128", "bader_charge_e": 0.02}, {"element": "Cd", "depth_ang": 0.23, "neighbours_ang": "2 Cd at 2.922, 4 Cd at 2.957, 1 Cd at 3.258", "bader_charge_e": 0.03}, {"element": "Cd", "depth_ang": 0.79, "neighbours_ang": "4 Cd at 2.961, 1 Cd at 3.072, 2 Cd at 3.121, 1 Cd at 3.469", "bader_charge_e": 0.01}, {"element": "Cd", "depth_ang": 0.95, "neighbours_ang": "4 Cd at 2.918, 2 Cd at 2.960, 1 Cd at 3.121", "bader_charge_e": 0.01}], "structure": {"cell_ang": [[2.96, 0.0, 0.0], [0.0, 11.608, 0.0], [0.0, 0.0, 29.6]], "atoms_ang": ["Cd -1.480 -4.290 8.573", "Cd -4.439 2.329 8.015", "Cd -5.919 -0.087 8.726", "Cd -4.439 4.435 10.502", "Cd -2.960 -6.732 7.781", "Cd -2.960 1.737 11.258", "Cd -4.439 -1.884 10.482", "Cd -5.919 4.353 13.085", "Cd -2.960 -4.484 11.313", "Cd -4.439 1.451 13.939", "Cd -5.919 -1.451 13.085", "Cd -7.399 4.353 15.648", "Cd -4.439 -4.353 13.939", "Cd -5.919 1.451 16.502", "Cd -7.399 -1.451 15.648", "Cd -8.879 4.484 18.274", "Cd -5.919 -4.353 16.502", "Cd -7.399 1.884 19.105", "Cd -8.879 -1.737 18.329", "Cd -8.879 6.732 21.806", "Cd -7.399 -4.435 19.086", "Cd -5.919 0.087 20.861", "Cd -7.399 -2.329 21.572", "Cd -10.359 4.290 21.015"]}}, "notes_on_the_results": {"doubts": ["The narrow slab's relaxation reaches its held middle, whose bonds changed by up to 6.1% and whose forces reach 0.4 eV/Å. So a thicker slab may give a lower work.", "The wider slab's relaxation reaches its held middle, whose bonds changed by up to 9.1% and whose forces reach 0.3 eV/Å. So a thicker slab may give a lower work."]}, "run_times": ["r²SCAN relaxation of the crystal, in VASP (2 atoms): 548 s on 16 vCPUs (AMD EPYC).", "a search of cuts and their faces on the learned potential PET-MAD (12 atoms): 110 s on 16 vCPUs (AMD EPYC).", "r²SCAN relaxation of a slab, in VASP, 3 runs (12 atoms): 674 to 1,158 s each on 16 vCPUs (AMD EPYC).", "r²SCAN relaxation of a slab, from a shake, in VASP (12 atoms): 1,491 s on 16 vCPUs (Intel Xeon).", "r²SCAN single point of a slab, in VASP, 4 runs (12 atoms): 374 to 931 s each on 16 vCPUs (AMD EPYC, Intel Xeon).", "r²SCAN single point of the closed cell, in VASP (12 atoms): 1,152 s on 16 vCPUs (Intel Xeon).", "r²SCAN single point of a partly opened cut, in VASP, 11 runs (12 atoms): 1,012 to 1,749 s each on 16 vCPUs (AMD EPYC, Intel Xeon).", "PBEsol relaxation of the crystal, in VASP (2 atoms): 179 s on 16 vCPUs (AMD EPYC).", "PBEsol single point of the closed cell, in VASP (12 atoms): 679 s on 16 vCPUs (Intel Xeon).", "PBEsol single point of a slab, in VASP, 2 runs (12 atoms): 502 to 518 s each on 16 vCPUs (AMD EPYC).", "PBEsol single point of a partly opened cut, in VASP (12 atoms): 951 s on 16 vCPUs (AMD EPYC).", "RPBE relaxation of the crystal, in VASP (2 atoms): 229 s on 16 vCPUs (AMD EPYC).", "RPBE single point of the closed cell, in VASP (12 atoms): 524 s on 16 vCPUs (Intel Xeon).", "RPBE single point of a slab, in VASP, 2 runs (12 atoms): 932 to 1,129 s each on 16 vCPUs (Intel Xeon).", "RPBE single point of a partly opened cut, in VASP (12 atoms): 722 s on 16 vCPUs (AMD EPYC).", "r²SCAN+rVV10 single point of the closed cell, in VASP (12 atoms): 1,314 s on 16 vCPUs (AMD EPYC).", "r²SCAN+rVV10 single point of a slab, in VASP, 2 runs (12 atoms): 889 to 1,021 s each on 16 vCPUs (AMD EPYC).", "r²SCAN+rVV10 single point of a partly opened cut, in VASP (12 atoms): 1,869 s on 16 vCPUs (AMD EPYC).", "a search of faces in a wider cell on the learned potential PET-MAD, 4 runs (24 to 48 atoms): 173 to 730 s each on 16 vCPUs (AMD EPYC).", "r²SCAN relaxation of a slab, in VASP, 4 runs (24 atoms): 879 to 6,163 s each on 32 vCPUs (AMD EPYC, Intel Xeon).", "r²SCAN single point of a slab, in VASP, 2 runs (24 atoms): 2,594 to 2,611 s each on 32 vCPUs (Intel Xeon).", "PBEsol single point of a slab, in VASP, 2 runs (24 atoms): 860 to 1,082 s each on 32 vCPUs (AMD EPYC).", "RPBE single point of a slab, in VASP, 2 runs (24 atoms): 840 to 2,011 s each on 32 vCPUs (AMD EPYC, Intel Xeon).", "r²SCAN+rVV10 single point of a slab, in VASP, 2 runs (24 atoms): 1,353 to 3,107 s each on 32 vCPUs (AMD EPYC).", "r²SCAN phonons and stiffness of the unstrained crystal, in VASP (36 atoms): 7,316 s on 32 vCPUs (AMD EPYC)."]}